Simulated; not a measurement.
{"formula": "FePd2Au2", "space_group": "I4/mmm", "property": "magnetic ground state among collinear orders", "method": {"name": "r²SCAN", "program": "dft", "known_error": "On metals of V to Ni other than oxides and halides in our tests, it told rightly whether a magnet has a net moment or is an antiferromagnet in 82 of 96, made strong magnets' net moments 14% too large on average, and gave moments to 13 of 22 that have no magnetic order. Its competing phases and elements may have used any of our builds. Put on one zero, their energies agreed within 0.13 meV per atom in nine of ten, but about one magnetic run in fifty ended in another state."}, "notes": ["The moments are spins alone, and a site's is that within a sphere whose radius is about 0.4 of its atom's shortest bond.", "The values with spin–orbit coupling rest on a further run, with no atom moved and the spins started along c. All the others leave it out.", "r²SCAN puts the magnetic metals Cr, Fe and Co too low in energy beside many of their compounds, so one that has been made can seem unstable, most of all where that element is among its competing phases.", "Plain r²SCAN's moments in the antiferromagnetic metals that we tested were about right where the measured ones are large, but 1 to 2 μB too high where those are about 2 μB or less. Plain r²SCAN also gives moments, small or large, to many metals that have no magnetic order."], "caution": "Some of these results are doubtful; see the notes after them.", "structure": {"cell": {"a": 2.907, "c": 18.445}, "sites": [["Fe", "2a", 0, 0, 0], ["Pd", "4e", 0, 0, 0.4142], ["Au", "4e", 0, 0, 0.1939]], "relaxed_in": "r²SCAN", "starting_structure": "a calculated one from the Alexandria database"}, "values": {"magnetic_order": "antiferromagnetic", "kind_of_order_is_decided_in_this_method": false, "net_moment_μB_per_formula_unit": 0.0, "site_moments_μB": {"Fe": [3.42, -3.42], "Pd": [0.28, -0.28]}, "with_spin_orbit": {"sizes_of_spin_moments_μB": {"Fe": 3.41, "Pd": 0.27}}, "without_it_on_the_same_k_points": {"sizes_of_spin_moments_μB": {"Fe": 3.41, "Pd": 0.27}}, "list_of_orders": [{"order": "spins opposed in none of the Fe–Fe pairs at 2.91 Å and half at 9.45 Å", "energy_meV_per_magnetic_atom": -7.6}, {"order": "the ground state's order (spins opposed in none of the Fe–Fe pairs at 2.91 Å and all at 9.45 Å)", "energy_meV_per_magnetic_atom": -6.1}, {"order": "parallel spins", "energy_meV_per_magnetic_atom": 0}, {"order": "spins opposed in 1/4 of the Fe–Fe pairs at 2.91 Å and 1/4 at 9.45 Å", "energy_meV_per_magnetic_atom": 53}, {"order": "spins opposed in all of the Fe–Fe pairs at 2.91 Å and half at 9.45 Å", "energy_meV_per_magnetic_atom": 96}]}, "ground_state": {"method": "r²SCAN", "program": "dft", "energy_above_hull_meV_per_atom": 3}, "notes_on_the_results": {"notes": ["By their coarse meshes of k-points, the list's energies can be several meV off.", "The magnetic order is undecided, since the lowest states are too close to rank with confidence. One of them has a net moment of 3.9 μB per formula unit, and the values are for another. Spins are parallel out to 9.19 Å, and opposed in all of the Fe–Fe pairs at 9.45 Å and in all at 10.30 Å. The spins form alternating (001) layers, 9.2 Å apart.", "This is the lowest state found from nine collinear starts. The list's distances and energies, per Fe, are from rougher runs with fewer k-points, on the structure relaxed from parallel spins. With the full k-points, and relaxed only where that promised a gain, this state lies 1.6 meV per Fe below parallel spins. Relaxing this order promised next to no gain, so its structure is the one to which the parallel start relaxed. The order that is lowest in the list ends 0.5 meV per Fe above this one. The list leaves out further states, from +58 up."]}}